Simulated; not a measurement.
{"formula": "Mg2VN3", "space_group": "C2/c", "property": "Bader charges", "method": {"name": "r²SCAN, with Bader's analysis of the density", "program": "our DFT code", "known_error": "In our tests on over 100 crystals, our DFT code's and VASP's mean charges of an element differed by 0.01 e in the median, and by about 0.3 e at most, in perchlorates, where our DFT code's match a calculation with all the electrons."}, "notes": ["Sites are numbered by element in the order of the structure's list, and are given only where an element's atoms differ by 0.05 e or more.", "A Bader charge is not an oxidation state: in a salt it's usually smaller, and in an alloy it also counts how the atoms share the space.", "Our own script averages the atoms' charges, and gives any maximum of the density on a bond between two like atoms of a non-metal or metalloid to those atoms."], "caution": "The crystal's structure or ground state is in some doubt; see the notes after the results.", "structure": {"cell": {"a": 9.304, "b": 5.967, "c": 5.461, "beta": 118.22}, "sites": [["Mg", "8f", 0.1669, 0.0834, 0.0819], ["V", "4e", 0, 0.4157, 0.25], ["N", "4e", 0, 0.117, 0.25], ["N", "8f", 0.1505, 0.4347, 0.0602]], "relaxed_in": "r²SCAN", "starting_structure": "a guess, made by putting other elements into another crystal's structure, and relaxing or resizing it with learned potentials"}, "values": {"mean_charges_e": {"Mg": 1.71, "V": 2.02, "N": -1.82}, "charges_of_unlike_sites_e": {"N1": -1.86, "N2": -1.8}, "mean_basin_volumes_Å3": {"Mg": 4.9, "V": 7.4, "N": 16.5}}, "ground_state": {"method": "r²SCAN", "program": "our DFT code", "energy_above_hull_meV_per_atom": 21, "magnetic_order": "none"}, "notes_on_the_results": {"notes": ["The remaining notes are on the crystal's structure and ground state.", "The crystal lies 21 meV per atom above another structure of this formula, one from the Materials Project in space group Cmc2_1.", "At its size, the gap in r²SCAN is typically 20 to 40% too narrow, by our tests, and can be under half the real one."]}, "run_times": {"this_property": ["Our DFT code, r²SCAN single point with Bader charges (12 atoms, 294 k-points): 21 s on 4 vCPUs (AMD EPYC)."]}}